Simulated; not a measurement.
{"formula": "NbVSe4", "space_group": "P-6m2", "property": "band gap", "method": {"name": "HSE06, without phonons or spin–orbit coupling", "program": "dft", "known_error": "In our tests HSE06 and r²SCAN disagreed on which magnets are half-metals, as on Co₂MnSi and Co₂FeSi, and we have no test of one spin's gap against measurement."}, "notes": ["HSE06 exaggerates a metal's splitting of the spins, and can make a half-metal of one that really has no such gap, or no moments.", "The calculation keeps the crystal's symmetry, so it could miss a gap that needs orbitals or charges to order, or atoms to pair.", "Spin–orbit coupling, which is left out, can open a gap in a partly filled 4d or 5d shell.", "The remaining notes are on the crystal's structure and ground state.", "Without a U, r²SCAN+rVV10 can turn an insulating sulfide or selenide with moments into a metal, as r²SCAN did GaV₄S₈ in our tests, though most such metals had no gap in HSE06 either.", "r²SCAN+rVV10 can give a metal moments that are too large, or that the real one lacks, and can choose the wrong order."], "caution": "The crystal's structure or ground state is in some doubt; see the notes after the results.", "values": {"band_gap_eV": 0.0, "gap_of_one_spin_eV": 0.51}, "structure": {"cell": {"a": 3.41, "c": 12.889}, "sites": [["Nb", "1a", 0, 0, 0], ["V", "1d", "1/3", "2/3", 0.5], ["Se", "2g", 0, 0, 0.3788], ["Se", "2h", "1/3", "2/3", 0.131]], "relaxed_in": "r²SCAN+rVV10", "starting_structure": "a calculated one from the Open Quantum Materials Database"}, "ground_state": {"method": "r²SCAN+rVV10", "program": "dft", "energy_above_hull_meV_per_atom": 26, "band_gap_eV": 0.0, "magnetic_order": "ferromagnetic", "kind_of_order_is_decided_in_this_method": false}, "notes_on_the_results": {"notes": ["The valence and conduction bands overlap, by at least 0.59 eV.", "It is a half-metal in HSE06: the minority spin has a gap of 0.51 eV, with the Fermi level about 0.3 eV above the gap's lower edge.", "In r²SCAN+rVV10 it isn't a half-metal.", "The remaining notes are on the crystal's structure and ground state.", "The magnetic order is undecided, since the lowest states are too close to rank with confidence."]}, "run_times": {"this_property": ["HSE06 single point with band energies, 2 runs (6 atoms, 192 k-points, bands at 5 k-points, spin-polarised): 72 to 84 s each on 16 vCPUs (AMD EPYC).", "PBEsol+U single point, 4 runs (6 atoms, 50 k-points, spin-polarised): 10 to 78 s each on 4 vCPUs (AMD EPYC), summing to 2.2 min.", "PBEsol+U search for the lowest filling of the orbitals (6 atoms, 50 k-points, spin-polarised, light settings): 2.4 min on 4 vCPUs (AMD EPYC).", "PBEsol+U single point (6 atoms, 50 k-points, spin-polarised): 9 s on 4 vCPUs (AMD EPYC).", "Together these used 61 vCPU-minutes."]}}